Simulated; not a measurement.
{"formula": "Sr2LaGa11O20", "space_group": "Cm", "property": "elastic stiffness", "method": {"name": "r²SCAN, from the stresses under strains of about 1% with the atoms relaxed, at 0 K", "program": "dft", "known_error": "In our tests of r²SCAN on semiconductors and insulators without moments, the bulk modulus was typically 6% from the measured one (167 crystals), and the shear modulus 4%, mostly too high (57)."}, "notes": ["The constants are the independent ones, in Voigt's notation, with x along a and y in the plane of a and b.", "The first three moduli are a polycrystal's, as Hill's means of Reuss's and Voigt's bounds, and they give the sound speeds and the Debye temperature. The hydrostatic bulk modulus is a single crystal's, in the limit of zero pressure. The minimum conductivity is Cahill's estimate of what vibrations alone would carry in the same solid fully disordered, at high temperature, and isn't the crystal's.", "An elastically stable crystal can still have unstable vibrations.", "The remaining notes are on the crystal's structure and ground state.", "The gap in r²SCAN is typically 20 to 30% too narrow, by our tests."], "structure": {"cell": {"a": 15.292, "b": 11.657, "c": 5.089, "beta": 108.03}, "sites": [["Sr", "2a", -0.004, 0, 0.0175], ["Sr", "2a", 0.2738, 0, 0.2961], ["La", "2a", 0.5632, 0, 0.5754], ["Ga", "2a", 0.7781, 0, 0.2927], ["Ga", "4b", 0.1384, 0.1353, 0.6445], ["Ga", "4b", 0.1421, 0.2829, 0.1303], ["Ga", "4b", 0.28, 0.3675, 0.7909], ["Ga", "4b", 0.4203, 0.2861, 0.4495], ["Ga", "4b", 0.4235, 0.1372, 0.9317], ["O", "2a", 0.1935, 0, 0.7876], ["O", "2a", 0.3811, 0, 0.7705], ["O", "2a", 0.7083, 0, 0.9053], ["O", "2a", 0.8433, 0, 0.678], ["O", "4b", 0.0206, 0.1344, 0.6529], ["O", "4b", 0.0421, 0.3642, 0.9158], ["O", "4b", 0.1352, 0.1395, 0.2789], ["O", "4b", 0.1952, 0.3836, 0.4101], ["O", "4b", 0.2044, 0.2479, 0.8809], ["O", "4b", 0.3552, 0.3822, 0.1761], ["O", "4b", 0.3572, 0.2492, 0.6983], ["O", "4b", 0.4325, 0.1414, 0.3013]], "relaxed_in": "r²SCAN", "starting_structure": "a calculated one from the Materials Project"}, "values": {"bulk_modulus_GPa": 117, "shear_modulus_GPa": 52.9, "young_modulus_GPa": 138, "poisson_ratio": 0.3, "elastically_stable": true, "elastic_constants_GPa": {"C11": 149, "C12": 70.5, "C13": 78.8, "C22": 211, "C23": 98.2, "C33": 226, "C44": 69.3, "C55": 62.5, "C66": 31.7, "C15": 3.9, "C25": 10.1, "C35": -1.0, "C46": 3.1}, "density_g_per_cm3": 5.39, "hydrostatic_bulk_modulus_GPa": 113, "bulk_modulus_bounds_GPa": [113, 120], "shear_modulus_bounds_GPa": [50.5, 55.3], "universal_anisotropy_index": 0.53, "bulk_over_shear_modulus": 2.21, "young_moduli_along_x_y_z_GPa": [114, 156, 163], "linear_compressibilities_along_x_y_z_per_TPa": [4.67, 2.39, 1.76], "longitudinal_sound_speed_km_per_s": 5.89, "transverse_sound_speed_km_per_s": 3.13, "mean_sound_speed_km_per_s": 3.5, "debye_temperature_K": 447, "minimum_lattice_thermal_conductivity_W_per_m_K": 1.2}, "ground_state": {"method": "r²SCAN", "program": "dft", "energy_above_hull_meV_per_atom": 8, "magnetic_order": "none"}, "run_times": {"this_property": ["r²SCAN relaxation in a fixed cell for the elastic constants, 9 runs (34 atoms, 45 k-points): from 44 s (3 steps) to 1.8 min (6 steps) on 16 vCPUs, summing to 11 min."]}}